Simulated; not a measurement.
{"formula": "Cu2CdGeTe2Se2", "space_group": "Fmm2", "property": "lattice thermal conductivity", "of": {"temperature_K": 300}, "method": {"name": "the phonons' Boltzmann equation with three-phonon, four-phonon and isotope scattering but none by electrons, and wave-like tunnelling between branches, on forces from r²SCAN+rVV10", "program": "The DFT code, phono3py 4.13 and FourPhonon 1.3, with our own scripts for the force constants", "known_error": "In our test of r²SCAN near 300 K on 44 crystals that are bonded in three dimensions, it lay typically 13% above single crystals' measured values and 50% above polycrystals', and one in ten was off by a factor of 2. None of those was a metal or a magnet, or held hydrogen."}, "notes": ["Te and Se are ordered here on sites with like surroundings, over which a real sample may mix them at random. The conductivity is the ordered model's. Scattering by disorder is left out, so the disordered alloy's may be several times lower, above all where it mixes unlike masses.", "The conductivity is a mean over directions, for the perfect lattice as it is at 0 K, whether or not that survives to this temperature.", "The force constants were fitted to the forces in 178 randomly displaced supercells, without the long-range forces of Born charges, which need a gap.", "The strongest bonds set the cubic forces' share, which says little of a loosely held atom.", "The carriers' medians are weighted by the heat that each mode carries, and that of the free path needn't be the product of the other two. These medians follow whichever modes still carry the heat, so more scattering can raise them.", "Branches are counted from the lowest at each wavevector.", "The phonons' mesh has 1,620 wavevectors, and a listed mode's share of the heat is that of all its equivalent wavevectors together. The modes nearest Γ also stand for the longer waves that the mesh misses, so their shares, and those of the lowest frequencies, depend on the mesh. The four-phonon rates are sampled at random, so the lifetime and share of a mode that is scattered mostly that way can be far off.", "Tunnelling between branches is in the conductivity, and is left out of the shares of the heat and of the medians.", "The heat capacity and the diffusivity too are the vibrations' alone.", "The supercells' electrons are smeared by 0.2 eV, which weakens any anomaly that comes from the Fermi surface.", "Wavevectors q are in the reciprocal axes of the conventional cell.", "The values leave out spin–orbit coupling.", "The remaining notes are on the crystal's structure and ground state.", "r²SCAN+rVV10 puts Cu's and Ag's filled d levels too high, so such a compound's gap is typically 0.6 to 1.1 eV too narrow, and can close."], "values": {"conductivity_W_per_m_K": 3.7, "conductivity_by_axis_W_per_m_K": {"a": 4.1, "b": 3.9, "c": 3.1}, "isotopically_pure_conductivity_W_per_m_K": 3.7, "conductivity_in_100_nm_grains_W_per_m_K": 1.9, "conductivity_by_axis_within_one_100_nm_grain_W_per_m_K": {"a": 2.2, "b": 2.0, "c": 1.5}, "frequency_below_which_heat_is_carried_in_100_nm_grains_cm-1": {"50%": 37, "90%": 95}, "percent_of_heat_by_the_lowest_three_branches_in_100_nm_grains": 63, "lattice_thermal_diffusivity_mm2_per_s": 2.4, "isochoric_heat_capacity_MJ_per_m3_K": 1.57, "heat_carriers": {"median_free_path_nm": 99, "median_speed_km_per_s": 1.9, "median_lifetime_ps": 46, "percent_of_heat_capacity_that_carries_half_the_heat": 0.5}, "frequency_below_which_heat_is_carried_cm-1": {"50%": 26, "90%": 70}, "percent_of_heat_by_frequency_cm-1": {"0 to 20": 34, "20 to 30": 24, "30 to 40": 17, "40 to 50": 7, "50 to 60": 5, "60 to 70": 3, "70 to 80": 2, "80 to 90": 2, "90 to 100": 2, "over 100": 4}, "percent_of_heat_by_branch": {"1": 29, "2": 30, "3": 21, "4": 2, "5": 4, "6": 3, "7 to 24": 12}, "modes_that_carry_the_most_heat": [{"branch": 3, "at": "q = (0, 0, 1/5)", "equivalent_wavevectors": 2, "frequency_cm-1": 20, "speed_km_per_s": 3.5, "lifetime_ps": 180, "percent_of_heat": 3.6}, {"branch": 3, "at": "q = (1/9, 0, 0)", "equivalent_wavevectors": 2, "frequency_cm-1": 18, "speed_km_per_s": 4.0, "lifetime_ps": 170, "percent_of_heat": 3.0}, {"branch": 2, "at": "q = (0, 1/9, 0)", "equivalent_wavevectors": 2, "frequency_cm-1": 10, "speed_km_per_s": 2.3, "lifetime_ps": 480, "percent_of_heat": 2.7}, {"branch": 3, "at": "q = (1/9, 1/9, 0)", "equivalent_wavevectors": 4, "frequency_cm-1": 23, "speed_km_per_s": 3.6, "lifetime_ps": 98, "percent_of_heat": 2.6}, {"branch": 3, "at": "q = (0, 1/9, 0)", "equivalent_wavevectors": 2, "frequency_cm-1": 18, "speed_km_per_s": 4.0, "lifetime_ps": 140, "percent_of_heat": 2.5}, {"branch": 3, "at": "q = (1/9, 0, 1/5)", "equivalent_wavevectors": 4, "frequency_cm-1": 29, "speed_km_per_s": 3.8, "lifetime_ps": 51, "percent_of_heat": 1.8}, {"branch": 2, "at": "q = (1/9, 1/9, 1/5)", "equivalent_wavevectors": 8, "frequency_cm-1": 19, "speed_km_per_s": 2.1, "lifetime_ps": 92, "percent_of_heat": 1.8}, {"branch": 2, "at": "q = (0, 0, 1/5)", "equivalent_wavevectors": 2, "frequency_cm-1": 13, "speed_km_per_s": 2.2, "lifetime_ps": 210, "percent_of_heat": 1.6}], "heat_capacity_weighted_anharmonic_linewidth_percent_of_frequency": 2.7, "cubic_forces_at_classical_thermal_displacements_percent_of_harmonic": 22, "four_phonon_percent_of_heat_carrying_phonons_scattering": 17, "tunnelling_percent_of_conductivity": 2}, "structure": {"cell": {"a": 8.407, "b": 8.452, "c": 11.439}, "sites": [["Cu", "8b", 0.25, 0.25, 0], ["Cd", "4a", 0, 0, 0.2255], ["Ge", "4a", 0, 0, 0.732], ["Te", "8c", 0, 0.2381, 0.8752], ["Se", "8d", 0.2285, 0, 0.6016]], "relaxed_in": "r²SCAN+rVV10", "starting_structure": "a calculated one from the Open Quantum Materials Database"}, "ground_state": {"method": "r²SCAN+rVV10", "program": "dft", "energy_above_hull_meV_per_atom": 30, "magnetic_order": "none"}, "notes_on_the_results": {"notes": ["In r²SCAN+rVV10 the crystal has no gap, or one of under 0.1 eV. Heat that electrons carry, which is most of a good metal's, is left out, and so is their scattering of phonons. In our test, InAs, InSb and black phosphorus, whose calculated gaps are under 0.1 eV, came within 13% of their measured conductivities. Cu, TiC and θ-TaN came within 15% of the lattice's part in published calculations that have that scattering, but W was 4 times as high. Al was about 2 to 3.5 times as high as published even without it. TiN, HfN, TaC and NbC, which were checked for their high values, were 4 to 9 times as high as published lattice parts.", "The conductivity would be 23% higher without four-phonon scattering, and 1% lower in the relaxation-time approximation.", "Our own correction for the longest sound waves, which phono3py's mesh samples poorly, gives 13% of the conductivity.", "The grains' walls are taken to scatter every phonon. The conductivity in grains includes 0.09 W/(m K) of tunnelling, which was calculated again with the walls' scattering added to the modes' widths. The values by axis within one grain include tunnelling.", "By the fitted force constants, the lowest optical mode at Γ is 41 cm⁻¹, moving the atoms mostly along b, with 30% of its kinetic energy on Cu, 27% on Cd, 23% on Te and 20% on Se; and the lowest mode of the waves that double the cell, at the zone-boundary point q = (1, 0, 0), is 34 cm⁻¹, moving the atoms mostly along a, with 62% of its kinetic energy on Te and 38% on Cu. Under 40 cm⁻¹ the fit can be off by tens of cm⁻¹, and can hide a weak instability. A mode can be low because its atoms are heavy, so these shares needn't show which atom is held most loosely.", "A separate calculation of its harmonic spectrum, by frozen waves, found no imaginary mode at its own wavevectors."]}, "run_times": {"this_property": ["Drawing of randomly displaced supercells: 1 s on 4 vCPUs (AMD EPYC).", "r²SCAN+rVV10 single point, 182 runs: from 16 s (32 atoms, 16 k-points) to 2.2 min (40 atoms, 60 k-points) on 16 vCPUs (AMD EPYC), summing to 1.7 h.", "phono3py and FourPhonon, phonon Boltzmann transport with three-phonon scattering and randomly sampled four-phonon processes, after a fit of force constants to given forces (8 atoms, 1,620 three-phonon q-points): 8.1 min on 16 vCPUs (AMD EPYC).", "Together these used 30 vCPU-hours."]}}